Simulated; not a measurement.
{"formula": "HfMoN", "space_group": "P4/nmm", "property": "optical response and colour of a metal", "method": {"name": "r²SCAN", "program": "dft", "known_error": "In our tests on 21 metals, its reflectance near 633 nm missed the measured one by 4 percentage points in the median, but by 19 to 28 in copper, TiN and AuAl₂, and in an earlier test by 38 in VN."}, "notes": ["The spectrum is that of independent particles, without local fields or spin–orbit coupling. The free electrons' damping isn't calculated, but taken as 0.1 eV. The transitions between bands are smeared by 0.1 eV, and their lifetimes, which would smooth peaks and dips, are left out.", "A reflectance is a flat surface's at normal incidence, and the colour is that of its mirror reflection in daylight. They and ε are means over polarisations. The film is free-standing and has that mean ε, and the sunlight is AM1.5G. The sphere is far smaller than the wavelength, and a value for a range is a mean over photon energy. The dip is the lowest clear local minimum from 390 to 750 nm, and its place is only rough.", "The lowest plasmon is taken as the first energy at which ε₁ rises through zero with an ε₂ under 2, or under 5 if that zero is sharp. The strongest peak of energy loss can lie far higher. Over 8 eV ε₁ often grazes zero, so the plasmon can be many eV wide, and another zero could have counted. Its energy hasn't been tested against measurement."], "structure": {"origin_choice": 2, "cell": {"a": 3.178, "c": 7.807}, "sites": [["Hf", "2c", 0.25, 0.25, 0.1583], ["Mo", "2c", 0.25, 0.25, 0.5854], ["N", "2c", 0.25, 0.25, 0.8701]], "relaxed_in": "r²SCAN", "starting_structure": "a calculated one from the Alexandria database"}, "values": {"unscreened_plasma_energy_of_free_electrons_eV": 4.97, "least_unscreened_plasma_energy_over_polarisations_eV": 4.4, "polarisation_of_plasmon_and_onset": "across c", "lowest_plasmon_eV": 23.14, "interband_onset_eV": null, "reflectance_percent": {"450 nm": 47, "550 nm": 38, "633 nm": 47, "650 nm": 48}, "permittivity_at_633_nm": {"ε1": 3.1, "ε2": 15}, "dip_in_reflectance": {"wavelength_nm": 560, "reflectance_percent": 38}, "interband_ε2": {"0.5 eV": 22, "0.75 eV": 15, "1 eV": 9.2, "1.25 eV": 15, "1.5 eV": 17, "2 eV": 13, "3 eV": 17, "5 eV": 12}, "colour_CIELAB": {"L*": 70, "a*": 6, "b*": -6, "C*": 9}, "sunlight_absorbed_by_an_opaque_piece_percent": 50, "daylight_through_a_10_nm_film_percent": 35, "width_of_hyperbolic_range_eV": 0.0, "absorption_of_a_small_sphere_in_water_um2_per_um3": {"400 to 700 nm": 11, "700 to 1350 nm": 6.8}, "mean_interband_ε2_from_800_to_2500_nm": 15}, "ground_state": {"method": "r²SCAN", "program": "dft", "energy_above_hull_meV_per_atom": 35, "magnetic_order": "none"}, "notes_on_the_results": {"notes": ["The free electrons' plasma energy is 4.97 eV (5.2 across c and 4.4 along c). The plasmon is given for light polarised across c, where the crystal conducts best. That polarisation's ε₁ first rises through zero at 1.07 eV, but with an ε₂ of 14 that is too damped to count as a plasmon. The lowest zero that is sharp, or has little loss, is the plasmon at 23.14 eV.", "Up to 8 eV, the mean ε₂ of the transitions between bands has local peaks of 19 at 1.7 eV, 18 at 3.3 eV and 17 at 4.2 eV. For light polarised across c, the ε₂ of the transitions between bands is already over 1 at 0.3 eV, the lowest energy that is looked at, so no onset is given. A clear window, in which it stays under 1 just above the plasmon, is looked for only where the plasmon lies under 5 eV.", "At 633 nm, by axis, ε is −0.39 + 17i across c and 9.9 + 10i along c. Depending on the polarisation, it reflects 51% across c and 37% along c, a contrast of 14 points.", "Between 0.5 and 5 eV, a small sphere of it in water absorbs with its most prominent peak at 3.62 eV, where its cross-section for each volume is 26 μm² per μm³ and ε is 1.3 + 11i for the polarisation that absorbs most. By 5 eV that cross-section has risen further, to 40. The sphere's plasmon needs ε₁ near −3.5 and a small ε₂.", "From 4.33 eV to 4.62 eV, ε₁ is negative for one polarisation and positive for another, and that is the widest of several such stretches. But to count as hyperbolic it has to be larger in size than ε₂ in both, and no such range is 0.05 eV wide. Within that stretch it comes nearest at 4.54 eV, where ε is −1.0 + 13i across c and 1.6 + 19i along c."]}, "run_times": {"this_property": ["r²SCAN single point with independent-particle optics (6 atoms, 726 k-points, 46 empty bands): 8.9 min on 4 vCPUs (AMD EPYC)."]}}